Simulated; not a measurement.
{"formula": "CoZnIn", "space_group": "Pmmm", "property": "magnetic ground state among collinear orders", "method": {"name": "r²SCAN", "program": "dft", "known_error": "On metals of V to Ni other than oxides and halides in our tests, it told rightly whether a magnet has a net moment or is an antiferromagnet in 82 of 96, made strong magnets' net moments 14% too large on average, and gave moments to 13 of 22 that have no magnetic order. Its competing phases and elements may have used any of our builds. Put on one zero, their energies agreed within 0.13 meV per atom in nine of ten, but about one magnetic run in fifty ended in another state."}, "notes": ["The moments are spins alone, and a site's is that within a sphere whose radius is about 0.4 of its atom's shortest bond.", "r²SCAN puts the magnetic metals Cr, Fe and Co too low in energy beside many of their compounds, so one that has been made can seem unstable, most of all where that element is among its competing phases.", "Plain r²SCAN's moments in the antiferromagnetic metals that we tested were about right where the measured ones are large, but 1 to 2 μB too high where those are about 2 μB or less. Plain r²SCAN also gives moments, small or large, to many metals that have no magnetic order."], "caution": "Some of these results are doubtful; see the notes after them.", "structure": {"cell": {"a": 2.822, "b": 4.129, "c": 4.383}, "sites": [["Co", "1a", 0, 0, 0], ["Zn", "1f", 0.5, 0.5, 0], ["In", "1d", 0.5, 0, 0.5]], "relaxed_in": "r²SCAN", "starting_structure": "a calculated one from the Alexandria database"}, "values": {"magnetic_order": "antiferromagnetic", "kind_of_order_is_decided_in_this_method": true, "net_moment_μB_per_formula_unit": 0.0, "site_moments_μB": {"Co": [1.3, -1.3]}, "list_of_orders": [{"order": "the ground state's order (spins opposed in all of the Co–Co pairs at 2.79 Å and all at 4.09 Å)", "energy_meV_per_magnetic_atom": -54}, {"order": "spins opposed in all of the Co–Co pairs at 2.79 Å and half at 4.09 Å (1.0 μB on Co)", "energy_meV_per_magnetic_atom": -32}, {"order": "spins opposed in all of the Co–Co pairs at 2.79 Å and none at 4.09 Å (0.8 μB on Co)", "energy_meV_per_magnetic_atom": -16.2}, {"order": "no moments", "energy_meV_per_magnetic_atom": 0}]}, "ground_state": {"method": "r²SCAN", "program": "dft", "energy_above_hull_meV_per_atom": 90}, "notes_on_the_results": {"notes": ["By their coarse meshes of k-points, the list's energies can be several meV off.", "Spins are opposed in all of the Co–Co pairs at 2.82 Å. The spins form alternating (111) layers, 2.1 Å apart.", "This is the lowest state found from 11 collinear starts. The list's distances and energies, per Co, are from rougher runs with fewer k-points, on the structure relaxed from parallel spins. With the two compared states relaxed and with the full k-points, this state lies 63 meV per Co below the state without moments. The list leaves out further states, from +8.1 up."]}}